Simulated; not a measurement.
{"formula": "KSi2P3", "space_group": "C2/c", "property": "electric field gradients and quadrupole couplings", "method": {"name": "r²SCAN", "program": "dft", "known_error": "In our tests on 74 crystals, 83 quadrupole couplings of various elements lay typically 10% from the measured ones, and within 25% four times in five, though small ones can be far off."}, "notes": ["The gradients are for atoms at rest. Vzz is the tensor's principal value of largest size. A coupling is the size of eQVzz/h, for the isotope's tabulated quadrupole moment Q (Stone, IAEA, INDC(NDS)-0833, 2021). A site's number counts its element's sites in the structure's order.", "The remaining notes are on the crystal's structure and ground state.", "The gap in r²SCAN is typically 20 to 30% too narrow, by our tests."], "caution": "Some of these results are doubtful; see the notes after them.", "values": {"sites": {"K1": {"Vzz_1e21_V_per_m2": 2.14, "asymmetry": 0.18, "Vzz_axis": "towards a neighbouring K", "isotope": "39K", "quadrupole_coupling_size_MHz": 3.12, "highest_NQR_line_MHz": 1.57}, "K2": {"Vzz_1e21_V_per_m2": 2.15, "asymmetry": 0.16, "Vzz_axis": "towards a neighbouring K", "isotope": "39K", "quadrupole_coupling_size_MHz": 3.14, "highest_NQR_line_MHz": 1.58}, "Si1": {"Vzz_1e21_V_per_m2": 0.21, "asymmetry": 0.37}, "Si2": {"Vzz_1e21_V_per_m2": 0.22, "asymmetry": 0.36}, "Si3": {"Vzz_1e21_V_per_m2": -1.65, "asymmetry": 0.71}, "Si4": {"Vzz_1e21_V_per_m2": -1.77, "asymmetry": 0.71}, "Si5": {"Vzz_1e21_V_per_m2": 0.22, "asymmetry": 0.35}, "P1": {"Vzz_1e21_V_per_m2": -6.83, "asymmetry": 0.91}, "P2": {"Vzz_1e21_V_per_m2": -6.77, "asymmetry": 0.44}, "P3": {"Vzz_1e21_V_per_m2": -6.19, "asymmetry": 0.28}, "P4": {"Vzz_1e21_V_per_m2": -6.77, "asymmetry": 0.44}, "P5": {"Vzz_1e21_V_per_m2": -6.19, "asymmetry": 0.28}, "P6": {"Vzz_1e21_V_per_m2": -6.84, "asymmetry": 0.91}}}, "structure": {"cell": {"a": 10.17, "b": 10.169, "c": 21.15, "beta": 96.91}, "sites": [["K", "8f", 0.0791, 0.1877, 0.0678], ["K", "8f", 0.1703, 0.4371, 0.432], ["Si", "4e", 0, 0.0605, 0.25], ["Si", "4e", 0, 0.5643, 0.25], ["Si", "8f", 0.0311, 0.1876, 0.874], ["Si", "8f", 0.2191, 0.4376, 0.6265], ["Si", "8f", 0.2481, 0.1876, 0.75], ["P", "8f", 0.0786, 0.3129, 0.5637], ["P", "8f", 0.1019, 0.4306, 0.185], ["P", "8f", 0.1155, 0.0554, 0.6838], ["P", "8f", 0.1345, 0.1942, 0.3151], ["P", "8f", 0.1487, 0.3197, 0.8162], ["P", "8f", 0.1719, 0.0624, 0.9364]], "relaxed_in": "r²SCAN", "starting_structure": "a measured one from the Crystallography Open Database"}, "ground_state": {"method": "r²SCAN", "program": "dft", "energy_above_hull_meV_per_atom": 0, "magnetic_order": "none"}, "notes_on_the_results": {"notes": ["Where the asymmetry is near 1, Vzz's sign and axis say little."]}, "run_times": {"this_property": ["r²SCAN single point with electric field gradients (48 atoms, 48 k-points): 23 s on 16 vCPUs (AMD EPYC)."]}}